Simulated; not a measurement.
{"formula": "NbPd12Cu3", "space_group": "P4/mmm", "property": "plasma frequency and Fermi velocity", "method": {"name": "r²SCAN", "program": "The DFT code and BoltzTraP2 26.3.1", "known_error": "In our tests on 28 metals, its plasma frequencies missed the measured ones by 13% in the median and were mostly too high, most of all in the magnets Fe and FeSn, at 1.7 and 2.6 times the measured."}, "notes": ["BoltzTraP2 interpolated the bands from 1467 irreducible k-points. The sums over the Fermi surface are at 300 K, without spin–orbit coupling. The plasma frequency is Drude's, unscreened. All electrons are taken to have one mean free path λ, which isn't calculated. Correlations that make electrons heavier are left out."], "structure": {"cell": {"a": 3.886, "c": 15.306}, "sites": [["Nb", "1a", 0, 0, 0], ["Pd", "1c", 0.5, 0.5, 0], ["Pd", "1d", 0.5, 0.5, 0.5], ["Pd", "2h", 0.5, 0.5, 0.2528], ["Pd", "4i", 0, 0.5, 0.1265], ["Pd", "4i", 0, 0.5, 0.3773], ["Cu", "1b", 0, 0, 0.5], ["Cu", "2g", 0, 0, 0.2553]], "relaxed_in": "r²SCAN", "starting_structure": "a calculated one from the Alexandria database"}, "values": {"plasma_frequency_eV": 3.44, "rms_fermi_velocity_1e5_m_per_s": 2.89, "resistivity_times_mean_free_path_1e-16_ohm_m2": 15.0, "lowest_plasma_frequency_eV": 2.33, "highest_plasma_frequency_eV": 3.88, "resistivity_times_mean_free_path_along_best_axis_1e-16_ohm_m2": 12.0, "resistivity_times_mean_free_path_along_worst_axis_1e-16_ohm_m2": 30.0}, "ground_state": {"method": "r²SCAN", "program": "dft", "energy_above_hull_meV_per_atom": 41, "magnetic_order": "none"}, "notes_on_the_results": {"notes": ["The plasma frequency is 3.88 eV in the ab plane and 2.33 along c, with a root mean square of 3.44. On their own k-mesh, these sums have 0.79 states per eV and atom at the Fermi level.", "The resistivity times λ is 12.0 × 10⁻¹⁶ Ω m² in the ab plane and 30.0 along c, with a harmonic mean of 15.0."]}, "run_times": {"this_property": ["r²SCAN single point with band energies, 12 runs (16 atoms, 196 k-points): from 15 s (bands at 45 k-points) to 61 s (bands at 489 k-points) on 16 vCPUs, summing to 8.6 min.", "BoltzTraP2, band interpolation and Boltzmann transport, 5 runs (16 atoms): from 3 s (12 bands, 45 irreducible k-points) to 17 s (13 bands, 1,467 irreducible k-points) on 4 vCPUs (AMD EPYC), summing to 33 s.", "Together these used 2.3 vCPU-hours."]}}